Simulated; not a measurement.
{"formula": "La4YN5", "space_group": "I4", "property": "Seebeck coefficient against doping and temperature", "of": {"carriers": "electrons"}, "method": {"name": "Boltzmann equation at a constant relaxation time, on HSE06's bands with spin–orbit coupling, as our own script fitted them to its levels and r²SCAN's", "program": "The DFT code and BoltzTraP2 26.3.1", "known_error": "In our tests on 16 doped crystals with gaps under 1 eV in r²SCAN, it missed 66 measured coefficients by 20 μV/K in the median, and nine in ten by under 70."}, "notes": ["BoltzTraP2 interpolated the bands from 258 k-points that symmetry leaves distinct, and misses further points near the edges by about 1 meV.", "Each mass is that of one parabolic band with as many electrons and the same conductivity or Seebeck coefficient. Those are of the electrons alone, and count the undoped crystal's own among them.", "The values without an axis are for grains of all orientations side by side.", "While one sign of carrier conducts, the coefficient depends on how the relaxation time changes with energy, and not on its length. The second set of values has scattering in proportion to the density of states, which in doped crystals missed measurements by more, nearly always falling short, and sometimes had the wrong sign.", "The highest power factor is sought among the dopings of 10¹⁷ to 10²¹ per cm³ that give the coefficient the carriers' own sign, and leave the Fermi level within 0.5 eV of the gap.", "Doping only moves the Fermi level in the static crystal's bands, which is crude at 10²¹ per cm³. Phonon drag and polarons are left out, and whether the crystal can be so doped or so heated isn't calculated."], "caution": "Some of these results are doubtful; see the notes after them.", "values": {"net_doping_per_cm3": [1e+18, 1e+19, 1e+20, 1e+21], "seebeck_coefficient_microvolt_per_K": {"300 K": [-368, -182, -53, null], "600 K": [-459, -265, -101, null], "900 K": [-479, -317, -140, null]}, "seebeck_coefficient_with_scattering_by_density_of_states_microvolt_per_K": {"300 K": [-318, -139, -31, null], "600 K": [-408, -216, -65, null], "900 K": [-453, -266, -96, null]}, "seebeck_coefficient_by_axis_microvolt_per_K": {"a": {"300 K": [-368, -181, -53, null], "600 K": [-458, -264, -100, null], "900 K": [-489, -316, -139, null]}, "c": {"300 K": [-373, -186, -57, null], "600 K": [-466, -272, -108, null], "900 K": [-371, -325, -150, null]}}, "conductivity_over_relaxation_time_1e18_per_ohm_m_s": {"300 K": [0.096, 0.94, 8.5, null], "600 K": [0.091, 0.9, 8.3, null], "900 K": [0.094, 0.86, 8.1, null]}, "conductivity_over_relaxation_time_by_axis_1e18_per_ohm_m_s": {"a": {"300 K": [0.13, 1.3, 12, null], "600 K": [0.13, 1.2, 11, null], "900 K": [0.13, 1.2, 11, null]}, "c": {"300 K": [0.021, 0.21, 2.0, null], "600 K": [0.021, 0.21, 2.0, null], "900 K": [0.024, 0.2, 2.0, null]}}, "undoped_seebeck_coefficient_microvolt_per_K": {"600 K": -308, "900 K": -244}, "undoped_seebeck_coefficient_with_scattering_by_density_of_states_microvolt_per_K": {"600 K": -750, "900 K": -534}, "undoped_seebeck_coefficient_by_axis_microvolt_per_K": {"a": {"600 K": -468, "900 K": -366}, "c": {"600 K": 486, "900 K": 354}}, "undoped_conductivity_over_relaxation_time_1e18_per_ohm_m_s": {"600 K": 0.00072, "900 K": 0.03}, "undoped_conductivity_over_relaxation_time_by_axis_1e18_per_ohm_m_s": {"a": {"600 K": 0.0009, "900 K": 0.037}, "c": {"600 K": 0.00036, "900 K": 0.015}}, "undoped_carriers_of_each_sign_per_cm3": {"600 K": 5500000000000000.0, "900 K": 2.5e+17}, "fermi_level_above_the_conduction_band_bottom_eV": {"300 K": [-0.04, 0.03, 0.19, null], "600 K": [-0.15, -0.02, 0.18, null], "900 K": [-0.27, -0.08, 0.16, null]}, "conductivity_mass_in_electron_masses": {"300 K": [0.29, 0.3, 0.33, null], "600 K": [0.31, 0.31, 0.34, null], "900 K": [0.33, 0.33, 0.35, null]}, "seebeck_mass_in_electron_masses": {"300 K": [0.38, 0.38, 0.39, null], "600 K": [0.38, 0.38, 0.39, null], "900 K": [0.39, 0.39, 0.4, null]}, "highest_power_factor_over_relaxation_time_1e10_W_per_m_K2_s": {"300 K": 3.3, "600 K": 8.9, "900 K": 16}, "doping_at_that_power_factor_per_cm3": {"300 K": 2e+19, "600 K": 5e+19, "900 K": 1e+20}, "seebeck_coefficient_at_that_power_factor_microvolt_per_K": {"300 K": -133, "600 K": -138, "900 K": -135}, "gap_of_these_bands_eV": 0.92}, "structure": {"cell": {"a": 8.135, "c": 5.432}, "sites": [["La", "8c", 0.1026, 0.2982, 0], ["Y", "2a", 0, 0, 0.4945], ["N", "2a", 0, 0, 0.0728], ["N", "8c", 0.0954, 0.2893, 0.5419]], "relaxed_in": "r²SCAN", "starting_structure": "a calculated one from the Alexandria database"}, "ground_state": {"method": "r²SCAN", "program": "dft", "energy_above_hull_meV_per_atom": 31, "magnetic_order": "none"}, "notes_on_the_results": {"notes": ["The bands are r²SCAN's, corrected by a fit to HSE06's own levels at 51 k-points. Near the edges the fit misses a point that is left out of it by about 17 meV, on average.", "The bands have a gap of 0.92 eV, against a gap of 0.46 eV in r²SCAN with spin–orbit coupling. HSE06 places f bands only roughly, so these results would be unreliable if the narrow f bands of La lay near a band edge, which this calculation doesn't tell.", "Within 0.3 eV of their bottom, the conduction bands have minima at the zone-boundary point k = (1, 0, 0) (one valley). Here k is in the reciprocal axes of the conventional cell. Near the valence band's top the fit misses one of HSE06's own levels by 32 meV. Valleys with a barrier of under 15 meV between them count as one.", "The undoped crystal's own electrons and holes change the coefficient by 10 μV/K or more up to 10¹⁸ per cm³ at 900 K, and the second set's often at heavier doping and lower temperature too. Those values hang on the gap, and on giving electrons and holes the same relaxation time.", "The undoped values hang on the gap, and the coefficient above all on the assumption that electrons and holes have the same relaxation time. At 600 K they hold only for a perfect crystal, since a real one's defects can outnumber so few carriers. At 300 K the gap is too wide for the sums to give them.", "A null Seebeck coefficient at one doping is where the Fermi level would lie over 0.5 eV beyond the gap, which wasn't calculated.", "The remaining notes are on the crystal's structure and ground state.", "At its size, the gap in r²SCAN is typically 20 to 40% too narrow, by our tests, and can be under half the real one."]}, "run_times": {"this_property": ["r²SCAN+SOC single point with band energies, 6 runs (10 atoms, 96 k-points): from 12 s (bands at 3 k-points) to 64 s (bands at 132 k-points) on 16 vCPUs, summing to 3.1 min.", "Gaussian-process model of a hybrid's correction to the bands, 4 runs: 2 to 3 s each on 4 vCPUs (Intel Xeon), summing to 11 s.", "HSE06+SOC single point with band energies, 3 runs (10 atoms, 45 k-points, light settings): from 82 s (bands at 12 k-points) to 3.1 min (bands at 18 k-points) on 16 vCPUs (Intel Xeon), summing to 7.0 min.", "BoltzTraP2, band interpolation and Boltzmann transport (10 atoms, 22 bands, 258 irreducible k-points): 20 s on 4 vCPUs (Intel Xeon).", "BoltzTraP2, band interpolation and search for valleys (10 atoms, 22 bands, 258 irreducible k-points): 10 s on 4 vCPUs (Intel Xeon).", "Together these used 2.8 vCPU-hours."]}}